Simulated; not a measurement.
{"formula": "Na2MnInCl6", "space_group": "R3", "property": "magnetic ground state among collinear orders", "method": {"name": "r²SCAN+U+rVV10 (U = 1.7 eV on Mn)", "program": "dft", "known_error": "On oxides and halides with a U in our tests, it told rightly whether a magnet has a net moment or is an antiferromagnet in 158 of 184, missed measured ordered moments by 0.3 μB on average, and gave an order to 10 of 11 that really have none. Its competing phases and elements may have used any of our builds. Put on one zero, their energies agreed within 0.13 meV per atom in nine of ten, but about one magnetic run in fifty ended in another state."}, "notes": ["The moments are spins alone, and a site's is that within a sphere whose radius is about 0.4 of its atom's shortest bond.", "A label such as Cl2 counts that element's sites, in the structure's order.", "Moments that are too large can reverse the polarisation's sign, as they do in iron."], "caution": "Some of these results are doubtful; see the notes after them.", "structure": {"cell": {"a": 6.792, "c": 18.204}, "sites": [["Na", "3a", 0, 0, 0], ["Na", "3a", 0, 0, 0.4942], ["Mn", "3a", 0, 0, 0.6948], ["In", "3a", 0, 0, 0.1985], ["Cl", "9b", 0.0033, 0.3687, 0.4325], ["Cl", "9b", 0.0461, 0.682, 0.2719]], "relaxed_in": "r²SCAN+U+rVV10 (U = 1.7 eV on Mn)", "starting_structure": "a calculated one from the Alexandria database"}, "values": {"magnetic_order": "ferromagnetic", "kind_of_order_is_decided_in_this_method": true, "net_moment_μB_per_formula_unit": 4.01, "magnetisation_T": 0.19, "site_moments_μB": {"Mn": 4.43, "In": -0.29, "Cl2": -0.05}, "list_of_orders": [{"order": "parallel spins", "energy_meV_per_magnetic_atom": 0}, {"order": "spins opposed in 1/3 of the Mn–Mn pairs at 6.79 Å and 1/6 at 7.22 Å", "energy_meV_per_magnetic_atom": 31}, {"order": "spins opposed in 2/3 of the Mn–Mn pairs at 6.79 Å and 2/3 at 7.22 Å", "energy_meV_per_magnetic_atom": 37}, {"order": "spins opposed in none of the Mn–Mn pairs at 6.79 Å and all at 7.22 Å", "energy_meV_per_magnetic_atom": 51}]}, "ground_state": {"method": "r²SCAN+U+rVV10", "program": "dft", "energy_above_hull_meV_per_atom": 86}, "notes_on_the_results": {"notes": ["By their coarse meshes of k-points, the list's energies can be several meV off.", "The polarisation is averaged over about 0.1 eV, and is negative since it favours the minority spin.", "This is the lowest state found from five collinear starts. The list's distances and energies, per Mn, are from rougher runs with fewer k-points, on the structure relaxed from parallel spins. With the two compared states relaxed and with the full k-points, the best other state of short period (spins opposed in 2/3 of the pairs at 6.79 Å and 2/3 at 7.22 Å) lies 34 meV per Mn higher. An order that turns over less often, as with two layers up and two down, or unevenly, as with one spin in four, lies closer to parallel spins, at +31 meV per Mn in the rougher runs, but isn't counted as the best other state. The list leaves out further states, from +61 up.", "The Mn ions lie on a symmetry axis and, by a rough count from the net moment, may have their d level partly filled, and no run started from a Jahn–Teller distortion that alternates from ion to ion. So r²SCAN+U+rVV10 could have missed a gap that needs such a distortion, or an order of the orbitals or charges.", "The electrons with a U may settle in several states, and this is the lowest that a search found in this cell.", "The minority spin has a gap of 2.65 eV, with the Fermi level within 0.05 eV of its lower edge.", "The crystal comes out as a metal with its U, which suits insulators: a U favours moments, and an order of charges or orbitals that would open a gap can be missed."]}}